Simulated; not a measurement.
{"formula": "LiB3O5", "space_group": "Pna2_1", "property": "second-order optical susceptibility", "method": {"name": "r²SCAN perturbation theory to third order, for the electrons at low frequency with the ions held", "program": "The DFT code, with our own scripts for the figures over directions", "known_error": "In our tests on 17 crystals with gaps over 1.5 eV in r²SCAN, a main entry was typically 15% from the one measured with infrared light and at worst 3 times it, in NaNO₂, and small entries were far rougher."}, "notes": ["The response has local fields but no excitons, and keeps r²SCAN's own gap, which is about 7.2 eV on its k-mesh, though a mesh can miss the band edges.", "d is half of χ⁽²⁾, in Voigt's notation with x, y and z along a, b and c. Symmetry, and Kleinman's at low frequency, gives the entries that aren't listed, and all change sign in the inverted crystal.", "A powder's d is Kurtz and Perry's root mean square over orientations, which ignores phase matching. The largest d is a size, without its sign.", "Miller's ratio is the powder's d over the cube of the mean linear susceptibility.", "A direction in square brackets is a lattice vector's.", "The remaining notes are on the crystal's structure and ground state.", "The gap in r²SCAN is typically 20 to 30% too narrow, by our tests."], "values": {"powder_d_pm_per_V": 0.66, "largest_d_with_pump_and_harmonic_polarised_alike_pm_per_V": 0.98, "light_polarised_for_that_d": "along [011]", "d_pm_per_V": {"d32": -0.87, "d31": 0.67, "d33": 0.08}, "refractive_indices_for_light_polarised": {"along a": 1.576, "along b": 1.62, "along c": 1.607}, "miller_ratio_pm_per_V": 0.172}, "measured": ["Measured: refractive index 1.6053 (single crystal, at 1079 nm, biaxial crystal).", "Measured: refractive index 1.6 (single crystal)."], "structure": {"cell": {"a": 8.383, "b": 7.346, "c": 5.188}, "sites": [["Li", "4a", 0.0826, 0.0685, 0], ["B", "4a", 0.0093, 0.6647, 0.1368], ["B", "4a", 0.1575, 0.7486, 0.7591], ["B", "4a", 0.195, 0.4422, 0.9407], ["O", "4a", 0.0589, 0.7986, 0.963], ["O", "4a", 0.0854, 0.5033, 0.1412], ["O", "4a", 0.1164, 0.2941, 0.7934], ["O", "4a", 0.1601, 0.8733, 0.5637], ["O", "4a", 0.2405, 0.5901, 0.7596]], "relaxed_in": "r²SCAN", "starting_structure": "a measured one from the Crystallography Open Database"}, "ground_state": {"method": "r²SCAN", "program": "dft", "energy_above_hull_meV_per_atom": 0, "magnetic_order": "none"}, "run_times": {"this_property": ["r²SCAN DFPT Raman tensors and χ⁽²⁾ with their ground state (36 atoms, 18 k-points, 36-point k-mesh for the density and further k-points of its own for the field's response): 32 s on 16 vCPUs (AMD EPYC)."]}}